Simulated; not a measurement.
{"formula": "Rb3VO3S", "space_group": "P2_1/m", "property": "spin–orbit splittings at the band edges", "method": {"name": "r²SCAN with spin–orbit coupling", "program": "dft", "known_error": "In our tests on 11 semiconductors with no atom heavier than tellurium, r²SCAN's split-off energies were typically 5% under the measured ones (in Carrier and Wei, arXiv:cond-mat/0403409), while its gaps are usually too narrow, and its spin splittings have had only one test against measurement (Sakano et al., arXiv:1205.3005)."}, "notes": ["The bands, and so the gap, were made self-consistent with spin–orbit coupling, with no atom moved.", "The crystal has an inversion, which with time reversal keeps every level twofold, so no band's spins are split.", "Coordinates of k are in the reciprocal axes of the conventional cell.", "The remaining notes are on the crystal's structure and ground state.", "In a chromate or an alkali metal's vanadate, the gap in r²SCAN can be too wide, as four were by 15 to 23% in our tests."], "structure": {"cell": {"a": 6.725, "b": 6.073, "c": 9.164, "beta": 101.48}, "sites": [["Rb", "2e", 0.1806, 0.25, 0.0312], ["Rb", "2e", 0.2449, 0.25, 0.509], ["Rb", "2e", 0.7072, 0.25, 0.2272], ["V", "2e", 0.8067, 0.25, 0.7076], ["O", "2e", 0.692, 0.25, 0.5262], ["O", "4f", 0.0466, 0.5234, 0.2521], ["S", "2e", 0.5729, 0.25, 0.8515]], "relaxed_in": "r²SCAN", "starting_structure": "a guess, made by putting other elements into another crystal's structure, and relaxing or resizing it with learned potentials"}, "values": {"r²SCAN_gap_without_the_coupling_eV": 3.46, "r²SCAN_gap_with_the_coupling_eV": 3.46, "valence_top_at": "zone-boundary point k = (0, 0, 0.5)", "conduction_bottom_at": "Γ", "valence_spin_splitting_meV": 0, "valence_spin_splitting_coefficient_α_eV_Å": 0, "conduction_spin_splitting_meV": 0, "conduction_spin_splitting_coefficient_α_eV_Å": 0}, "ground_state": {"method": "r²SCAN", "program": "dft", "energy_above_hull_meV_per_atom": 0, "magnetic_order": "none"}, "notes_on_the_results": {"notes": ["Without the coupling, neither edge is a threefold level that lies clear of the other bands, so no split-off energy is given."]}, "run_times": {"this_property": ["r²SCAN+SOC single point with band energies (16 atoms, 30 k-points, with a search for the band edges over many further k-points): 12 s on 16 vCPUs (AMD EPYC)."]}}